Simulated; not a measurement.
{"formula": "HfZrO4", "space_group": "I4_1md", "property": "large polarons", "method": {"name": "r²SCAN, by Fröhlich's model and Feynman's solution of it, from the band masses, the Born charges and the vibrations at Γ", "program": "dft", "known_error": "In our tests on six simple semiconductors and halides, the electrons' coupling lay within 20% of the value that follows from measurements in five (listed by Devreese, arXiv:cond-mat/0004497) and was half of it in CuCl (whose measured phonon we took from memory), and holes, edges of d or f bands and compounds of Pb, Bi or Po weren't tested."}, "notes": ["Spin–orbit coupling is left out. Where an edge is made of the levels of Hf, other than s levels, it can change that carrier's mass severalfold, and the other values change with the mass.", "Masses are in electron masses, at the polar phonons' energy from each band edge, and α is the Fröhlich coupling. The model leaves out short-range forces, which can trap a carrier whatever its α.", "Here k is in the reciprocal vectors of the cell that is given.", "The remaining notes are on the crystal's structure and ground state.", "The gap in r²SCAN is typically 20 to 30% too narrow, by our tests."], "caution": "Some of these results are doubtful; see the notes after them.", "structure": {"cell": {"a": 6.863, "c": 6.478}, "sites": [["Hf", "4a", 0, 0, 0], ["Zr", "4a", 0, 0, 0.5], ["O", "8b", 0, 0.1942, 0.7518], ["O", "8b", 0, 0.195, 0.2479]], "relaxed_in": "r²SCAN", "starting_structure": "a calculated one from the Alexandria database"}, "values": {"electron_frohlich_coupling": null, "electron_polaron_binding_meV": null, "electron_polaron_mass_m_e": null, "hole_frohlich_coupling": 3.44, "hole_polaron_binding_meV": 298, "hole_polaron_mass_m_e": 4.2, "mean_longitudinal_polar_phonon_meV": 83}, "ground_state": {"method": "r²SCAN", "program": "dft", "energy_above_hull_meV_per_atom": 52, "magnetic_order": "none"}, "notes_on_the_results": {"notes": ["ε∞ is 4.52 and ε₀ is 30.3, and 1/ε∞ − 1/ε₀, as a mean over directions, is 0.188. The longitudinal polar modes that screen most lie between 51 and 92 meV.", "Electrons, at Γ: the conductivity mass is 0.99, and α uses ⟨√m⟩² = 1.1, over 2 bands. Summed over the polar modes, α is 2.62, and with a mean phonon of 82 meV the length √(ħ/2mω) is 6.4 Å. The polaron is bound by 224 meV, and its mass is 1.8. With the band's anisotropy, the coupling is taken to add to the polaron's mass as α = 2.89 would in a round band. The bands' mixing, which is left out, would make the polaron heavier. By direction and band, the masses run from about 0.58 to 4.3 or more, so one mass stands for them only roughly. None of these numbers for the electrons counts as a value, since in r²SCAN another valley at a point near k = (0.49, 0.49, 0), or a flat stretch of the band, lies within 0.05 eV of their edge, and the model leaves that out.", "Holes, at Γ: the conductivity mass is 2.0, and α uses ⟨√m⟩² = 2.0. Summed over the polar modes, α is 3.44, and with a mean phonon of 83 meV the length √(ħ/2mω) is 4.8 Å. The polaron is bound by 298 meV, and its mass is 4.2. So heavy a carrier, with so short a length, may really be a small polaron, which this model doesn't describe.", "The remaining notes are on the crystal's structure and ground state.", "Another structure of this formula, one from the Materials Project in space group I4_1md too but with its atoms arranged differently, lies 14 meV per atom below the crystal."]}, "run_times": {"this_property": ["r²SCAN DFPT Γ-point phonons, permittivity and Born charges with their ground state (12 atoms, 4×4×4 k-mesh, further k-points of its own for the field's response): 26 s on 16 vCPUs (AMD EPYC).", "r²SCAN single point with band energies, 4 runs (12 atoms, 4×4×4 k-mesh): from 9 s (bands at 8 k-points) to 17 s (bands at 49 k-points) on 4 vCPUs (AMD EPYC), summing to 57 s.", "Together these used 11 vCPU-minutes."]}}